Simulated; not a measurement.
{"formula": "Hf3Ti3Al2", "space_group": "Pmmm", "property": "plasma frequency and Fermi velocity", "method": {"name": "r²SCAN", "program": "The DFT code and BoltzTraP2 26.3.1", "known_error": "In our tests on 28 metals, its plasma frequencies missed the measured ones by 13% in the median and were mostly too high, most of all in the magnets Fe and FeSn, at 1.7 and 2.6 times the measured."}, "notes": ["BoltzTraP2 interpolated the bands from 325 irreducible k-points. The sums over the Fermi surface are at 300 K, without spin–orbit coupling. The plasma frequency is Drude's, unscreened. All electrons are taken to have one mean free path λ, which isn't calculated. Correlations that make electrons heavier are left out.", "These are the figures of the magnetic order that is given, and can change much with that order."], "caution": "The crystal's structure or ground state is in some doubt; see the notes after the results.", "values": {"plasma_frequency_eV": 2.63, "rms_fermi_velocity_1e5_m_per_s": 2.34, "resistivity_times_mean_free_path_1e-16_ohm_m2": 18.2, "lowest_plasma_frequency_eV": 2.43, "highest_plasma_frequency_eV": 2.73, "resistivity_times_mean_free_path_along_best_axis_1e-16_ohm_m2": 16.8, "resistivity_times_mean_free_path_along_worst_axis_1e-16_ohm_m2": 21.4}, "structure": {"cell": {"a": 4.22, "b": 4.204, "c": 8.316}, "sites": [["Hf", "1a", 0, 0, 0], ["Hf", "1c", 0, 0, 0.5], ["Hf", "1f", 0.5, 0.5, 0], ["Ti", "1h", 0.5, 0.5, 0.5], ["Ti", "2r", 0, 0.5, 0.2554], ["Al", "2s", 0.5, 0, 0.2543]], "relaxed_in": "r²SCAN", "starting_structure": "a calculated one from the Alexandria database"}, "ground_state": {"method": "r²SCAN", "program": "dft", "energy_above_hull_meV_per_atom": 40, "magnetic_order": "antiferromagnetic"}, "notes_on_the_results": {"notes": ["The plasma frequency is 2.73 eV along a, 2.71 along b and 2.43 along c, with a root mean square of 2.63. On their own k-mesh, these sums have 0.89 states per eV and atom at the Fermi level.", "The resistivity times λ is 16.8 × 10⁻¹⁶ Ω m² along b, 17.3 along a and 21.4 along c, with a harmonic mean of 18.2.", "The remaining notes are on the crystal's structure and ground state.", "Only some starts reach its moments, and DFT often gives such a metal moments that the real one lacks, so this one's may not be real."]}, "run_times": {"this_property": ["r²SCAN single point with band energies, 5 runs (16 atoms, 300 k-points, spin-polarised): from 81 s (bands at 60 k-points) to 2.1 min (bands at 325 k-points) on 16 vCPUs (Intel Xeon), summing to 9.1 min.", "BoltzTraP2, band interpolation and Boltzmann transport, 3 runs (16 atoms): from 4 s (24 bands, 60 irreducible k-points) to 7 s (26 bands, 325 irreducible k-points) on 4 vCPUs (AMD EPYC), summing to 15 s.", "Together these used 2.4 vCPU-hours."]}}